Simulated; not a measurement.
{"formula": "RbVO2(SO4)", "space_group": "P2_12_12_1", "property": "electric field gradients and quadrupole couplings", "method": {"name": "r²SCAN", "program": "dft", "known_error": "In our tests on 74 crystals, 83 quadrupole couplings of various elements lay typically 10% from the measured ones, and within 25% four times in five, though small ones can be far off."}, "notes": ["The gradients are for atoms at rest. Vzz is the tensor's principal value of largest size. A coupling is the size of eQVzz/h, for the isotope's tabulated quadrupole moment Q (Stone, IAEA, INDC(NDS)-0833, 2021). A site's number counts its element's sites in the structure's order.", "The remaining notes are on the crystal's structure and ground state.", "The gap in r²SCAN is typically 20 to 30% too narrow, by our tests."], "caution": "Some of these results are doubtful; see the notes after them.", "structure": {"cell": {"a": 5.52, "b": 8.927, "c": 10.956}, "sites": [["Rb", "4a", -0.0065, 0.1887, 0.3481], ["V", "4a", 0.0391, 0.1517, 0.9433], ["S", "4a", 0.0193, 0.5487, 0.7849], ["O", "4a", 0.047, 0.3891, 0.8029], ["O", "4a", 0.0335, 0.6387, 0.894], ["O", "4a", 0.0401, 0.9996, 0.0181], ["O", "4a", 0.1763, 0.7625, 0.4836], ["O", "4a", 0.2024, 0.6028, 0.6893], ["O", "4a", 0.2107, 0.0823, 0.7872]], "relaxed_in": "r²SCAN", "starting_structure": "a calculated one from the Materials Project"}, "values": {"sites": {"Rb": {"Vzz_1e21_V_per_m2": 1.61, "asymmetry": 0.91, "isotope": "87Rb", "quadrupole_coupling_size_MHz": 5.2, "highest_NQR_line_MHz": 2.94}, "V": {"Vzz_1e21_V_per_m2": 3.89, "asymmetry": 0.6, "Vzz_axis": "at 64° to its shortest bond (to O)", "isotope": "51V", "quadrupole_coupling_size_MHz": 4.89, "highest_NQR_line_MHz": 1.01}, "S": {"Vzz_1e21_V_per_m2": -3.63, "asymmetry": 0.95, "isotope": "33S", "quadrupole_coupling_size_MHz": 6.09, "highest_NQR_line_MHz": 3.47}, "O1": {"Vzz_1e21_V_per_m2": 12.7, "asymmetry": 0.21, "isotope": "17O", "quadrupole_coupling_size_MHz": 7.87, "highest_NQR_line_MHz": 2.34}, "O2": {"Vzz_1e21_V_per_m2": 12.4, "asymmetry": 0.27, "isotope": "17O", "quadrupole_coupling_size_MHz": 7.69, "highest_NQR_line_MHz": 2.28}, "O3": {"Vzz_1e21_V_per_m2": 1.74, "asymmetry": 0.37, "isotope": "17O", "quadrupole_coupling_size_MHz": 1.07, "highest_NQR_line_MHz": 0.314}, "O4": {"Vzz_1e21_V_per_m2": -6.64, "asymmetry": 0.42, "isotope": "17O", "quadrupole_coupling_size_MHz": 4.11, "highest_NQR_line_MHz": 1.19}, "O5": {"Vzz_1e21_V_per_m2": 12.1, "asymmetry": 0.69, "isotope": "17O", "quadrupole_coupling_size_MHz": 7.48, "highest_NQR_line_MHz": 2.08}, "O6": {"Vzz_1e21_V_per_m2": 12.2, "asymmetry": 0.63, "isotope": "17O", "quadrupole_coupling_size_MHz": 7.52, "highest_NQR_line_MHz": 2.12}}}, "ground_state": {"method": "r²SCAN", "program": "dft", "energy_above_hull_meV_per_atom": 0, "magnetic_order": "none"}, "notes_on_the_results": {"notes": ["By Löwdin's projections, V's d orbitals hold 3.22 electrons, and dxy + dx²−y² − (dxz + dyz)/2 − dz² is +0.10, with z along the axis of Vzz. These counts move charge from anions to cations, so they compare only between sites with like neighbours, and to about 0.03 electron. A positive imbalance makes Vzz more positive, but uneven p orbitals, which aren't counted, often outweigh it.", "Where the asymmetry is near 1, Vzz's sign and axis say little."]}, "run_times": {"this_property": ["r²SCAN single point with electric field gradients (36 atoms, 90 k-points): 23 s on 16 vCPUs (AMD EPYC).", "r²SCAN single point (36 atoms, 90 k-points): 36 s on 16 vCPUs (AMD EPYC).", "Together these used 16 vCPU-minutes."]}}